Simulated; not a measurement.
{"formula": "Mg8RhIn5", "space_group": "I-4", "property": "optical response and colour of a metal", "method": {"name": "r²SCAN", "program": "dft", "known_error": "In our tests on 21 metals, its reflectance near 633 nm missed the measured one by 4 percentage points in the median, but by 19 to 28 in copper, TiN and AuAl₂, and in an earlier test by 38 in VN."}, "notes": ["The spectrum is that of independent particles, without local fields or spin–orbit coupling. The free electrons' damping isn't calculated, but taken as 0.1 eV. The transitions between bands are smeared by 0.1 eV, and their lifetimes, which would smooth peaks and dips, are left out.", "A reflectance is a flat surface's at normal incidence, and the colour is that of its mirror reflection in daylight. They and ε are means over polarisations. The film is free-standing and has that mean ε, and the sunlight is AM1.5G. The sphere is far smaller than the wavelength, and a value for a range is a mean over photon energy.", "The lowest plasmon is taken as the first energy at which ε₁ rises through zero with an ε₂ under 2, or under 5 if that zero is sharp. The strongest peak of energy loss can lie far higher. Over 8 eV ε₁ often grazes zero, so the plasmon can be many eV wide, and another zero could have counted. Its energy hasn't been tested against measurement."], "values": {"unscreened_plasma_energy_of_free_electrons_eV": 4.09, "polarisation_of_plasmon_and_onset": "none, as they are those of the mean ε", "lowest_plasmon_eV": 11.14, "interband_onset_eV": null, "reflectance_percent": {"450 nm": 78, "550 nm": 79, "633 nm": 79, "650 nm": 79}, "permittivity_at_633_nm": {"ε1": -24, "ε2": 20}, "interband_ε2": {"0.5 eV": 175, "0.75 eV": 124, "1 eV": 81, "1.25 eV": 50, "1.5 eV": 34, "2 eV": 20, "3 eV": 7.3, "5 eV": 1.8}, "plasmonic_quality_−ε1/ε2_at_633_nm": 1.2, "colour_CIELAB": {"L*": 91, "a*": 0, "b*": 0, "C*": 0}, "sunlight_absorbed_by_an_opaque_piece_percent": 19, "daylight_through_a_10_nm_film_percent": 18, "width_of_hyperbolic_range_eV": 0.0, "absorption_of_a_small_sphere_in_water_um2_per_um3": {"400 to 700 nm": 9.0, "700 to 1350 nm": 2.0}, "mean_interband_ε2_from_800_to_2500_nm": 87}, "structure": {"cell": {"a": 8.468, "c": 8.893}, "sites": [["Mg", "8g", 0.0687, 0.1666, 0.2349], ["Mg", "8g", 0.0772, 0.2897, 0.9052], ["Rh", "2a", 0, 0, 0], ["In", "2c", 0, 0.5, 0.25], ["In", "8g", 0.098, 0.2362, 0.563]], "relaxed_in": "r²SCAN", "starting_structure": "a calculated one from the Alexandria database"}, "ground_state": {"method": "r²SCAN", "program": "dft", "energy_above_hull_meV_per_atom": 93, "magnetic_order": "none"}, "notes_on_the_results": {"notes": ["The free electrons' plasma energy is 4.09 eV (4.1 across c and 4.0 along c). With the transitions between bands, the lowest plasmon lies at 11.14 eV, where the mean ε₁ rises through zero and ε₂, with the free electrons' part, is 0.29.", "The mean ε₂ of the transitions between bands is already over 1 at 0.3 eV, the lowest energy that is looked at, so no onset is given. A clear window, in which it stays under 1 just above the plasmon, is looked for only where the plasmon lies under 5 eV.", "At 633 nm, depending on the polarisation, it reflects 80% across c and 78% along c, a contrast of 2 points.", "The absorption of a small sphere of it in water has no strong, clear peak between 0.5 and 5 eV, but rises to 218 μm² per μm³ by 5 eV. The sphere's plasmon needs ε₁ near −3.5 and a small ε₂."]}, "run_times": {"this_property": ["r²SCAN single point with independent-particle optics (14 atoms, 192 k-points, 48-point k-mesh for the optics, 178 bands, k·p interpolation between the k-points): 2.7 min on 4 vCPUs (Intel Xeon)."]}}